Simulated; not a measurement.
{"series": "Core levels of the products of the adsorption of the compounds MCl4 on bare Cu(111)", "what_changes": "the central atom M", "about": "These values are gathered from the members' own records, and the series may have further members that aren't given here. A pair of members is compared in the methods that have both. The methods disagree on it if two put it in opposite orders, each by more than any stated margin, and it's otherwise too close to tell if one is within that margin. Signs are counted likewise. A percentage is null where the mean size is within the margin. Agreement between methods doesn't show that they're right.", "quantities": [{"quantity": "Cl 2p3/2 binding energy from the Fermi level, in eV", "methods_and_checks": ["Plane-wave PAW DFT in VASP 6.6.1, as the difference of total energies with and without a core hole, corrected on a surface for the hole's periodic images. Each functional takes the same structure, which r²SCAN+rVV10 in our DFT code relaxed, mostly from a learned potential's proposal. Each element's binding energies are tied to one measured line, so the functionals' agreement on their size shows little, and it's their changes between members that test them. The runs have a frozen core, and on our test molecules r²SCAN's 2p shifts of Al, Si, P and S were on average 6 to 7% larger than all-electron PySCF's, by up to 0.6 eV, and some metals' were off by as large a share or more. A small shift whose initial- and final-state parts nearly cancel can be off by a larger one. A member with unlike atoms of an element gives the sort that its note names. Unless the quantity names an element, that atom can be of another element from one member to the next, as the one that binds comes first. Outside metals each face has its own zero, its vacuum level, so a change of binding energy between faces includes that of their potentials, and spectra wouldn't show it as it stands. Members can differ in their site and coverage, and their own records have the known errors."], "members": [{"member": "CCl4", "note": "2p3/2 of Cl, bonded to 3 Cu of the surface; its sort is unchecked against measurements", "r²SCAN": 198.32, "RPBE": 198.37, "PBEsol": 198.39}, {"member": "SiCl4", "note": "2p3/2 of Cl, bonded to 3 Cu of the surface; its sort is unchecked against measurements", "r²SCAN": 198.32, "RPBE": 198.38, "PBEsol": 198.39}, {"member": "SnCl4", "note": "2p3/2 of Cl, bonded to 3 Cu of the surface; its sort is unchecked against measurements", "r²SCAN": 198.3, "RPBE": 198.36, "PBEsol": 198.38}], "agreement": {"margin": 0.1, "all methods": {"on_each_member's_sign": {"agree": 3, "disagree": 0}, "on_each_pair's_order": {"agree": 0, "disagree": 0, "too_close_to_tell": 3}}, "RPBE against r²SCAN": {"on_each_member's_sign": {"agree": 3, "disagree": 0}, "on_each_pair's_order": {"agree": 0, "disagree": 0, "too_close_to_tell": 3}, "mean_difference": 0.0567, "mean_absolute_difference_as_percent_of_the_mean_size": 0.0, "mean_absolute_difference_in_changes_between_members_as_percent_of_their_mean_size": null}, "PBEsol against r²SCAN": {"on_each_member's_sign": {"agree": 3, "disagree": 0}, "on_each_pair's_order": {"agree": 0, "disagree": 0, "too_close_to_tell": 3}, "mean_difference": 0.0733, "mean_absolute_difference_as_percent_of_the_mean_size": 0.0, "mean_absolute_difference_in_changes_between_members_as_percent_of_their_mean_size": null}}}, {"quantity": "shift of the named atom's line from the free molecule's, in eV", "methods_and_checks": ["Plane-wave PAW DFT in VASP 6.6.1, as the difference of total energies with and without a core hole, corrected on a surface for the hole's periodic images. Each functional takes the same structure, which r²SCAN+rVV10 in our DFT code relaxed, mostly from a learned potential's proposal. Each element's binding energies are tied to one measured line, so the functionals' agreement on their size shows little, and it's their changes between members that test them. The runs have a frozen core, and on our test molecules r²SCAN's 2p shifts of Al, Si, P and S were on average 6 to 7% larger than all-electron PySCF's, by up to 0.6 eV, and some metals' were off by as large a share or more. A small shift whose initial- and final-state parts nearly cancel can be off by a larger one. A member with unlike atoms of an element gives the sort that its note names. Unless the quantity names an element, that atom can be of another element from one member to the next, as the one that binds comes first. Outside metals each face has its own zero, its vacuum level, so a change of binding energy between faces includes that of their potentials, and spectra wouldn't show it as it stands. Members can differ in their site and coverage, and their own records have the known errors."], "members": [{"member": "CCl4", "note": "2p3/2 of Cl, bonded to 3 Cu of the surface; counted from free CCl4's Cl bonded to C; its sort is unchecked against measurements", "r²SCAN": -3.7, "RPBE": -3.78, "PBEsol": -3.54}, {"member": "SiCl4", "note": "2p3/2 of Si in Cl3Si, bonded to 3 Cl, and to Cu of the surface; counted from free SiCl4's Si bonded to 4 Cl; its sort is unchecked against measurements", "r²SCAN": -3.88, "RPBE": -3.91, "PBEsol": -3.66}, {"member": "SnCl4", "note": "3d5/2 of Sn in ClSn, bonded to Cl, and to 3 Cu of the surface; counted from free SnCl4's Sn bonded to 4 Cl; its sort is unchecked against measurements", "r²SCAN": -4.48, "RPBE": -4.46, "PBEsol": -4.2}], "agreement": {"margin": 0.1, "all methods": {"on_each_member's_sign": {"agree": 3, "disagree": 0}, "on_each_pair's_order": {"agree": 3, "disagree": 0}}, "RPBE against r²SCAN": {"on_each_member's_sign": {"agree": 3, "disagree": 0}, "on_each_pair's_order": {"agree": 3, "disagree": 0}, "mean_difference": -0.03, "mean_absolute_difference_as_percent_of_the_mean_size": 1.1, "mean_absolute_difference_in_changes_between_members_as_percent_of_their_mean_size": 12.8}, "PBEsol against r²SCAN": {"on_each_member's_sign": {"agree": 3, "disagree": 0}, "on_each_pair's_order": {"agree": 3, "disagree": 0}, "mean_difference": 0.22, "mean_absolute_difference_as_percent_of_the_mean_size": 5.5, "mean_absolute_difference_in_changes_between_members_as_percent_of_their_mean_size": 15.4}}}, {"quantity": "shift from the substrate's own line, of a surface atom that the species has changed, in eV", "methods_and_checks": ["Plane-wave PAW DFT in VASP 6.6.1, as the difference of total energies with and without a core hole, corrected on a surface for the hole's periodic images. Each functional takes the same structure, which r²SCAN+rVV10 in our DFT code relaxed, mostly from a learned potential's proposal. Each element's binding energies are tied to one measured line, so the functionals' agreement on their size shows little, and it's their changes between members that test them. The runs have a frozen core, and on our test molecules r²SCAN's 2p shifts of Al, Si, P and S were on average 6 to 7% larger than all-electron PySCF's, by up to 0.6 eV, and some metals' were off by as large a share or more. A small shift whose initial- and final-state parts nearly cancel can be off by a larger one. A member with unlike atoms of an element gives the sort that its note names. Unless the quantity names an element, that atom can be of another element from one member to the next, as the one that binds comes first. Outside metals each face has its own zero, its vacuum level, so a change of binding energy between faces includes that of their potentials, and spectra wouldn't show it as it stands. Members can differ in their site and coverage, and their own records have the known errors."], "members": [{"member": "CCl4", "note": "2p3/2 of surface Cu bonded to 9 Cu, and to Cl of the species; its sort is unchecked against measurements", "r²SCAN": -0.19, "RPBE": -0.2, "PBEsol": -0.2}, {"member": "SiCl4", "note": "2p3/2 of surface Cu bonded to 9 Cu, and to Si of the species; its sort is unchecked against measurements", "r²SCAN": 0.47, "RPBE": 0.46, "PBEsol": 0.46}, {"member": "SnCl4", "note": "2p3/2 of surface Cu bonded to 9 Cu, and to Cl of the species; its sort is unchecked against measurements", "r²SCAN": -0.19, "RPBE": -0.2, "PBEsol": -0.19}], "agreement": {"margin": 0.1, "all methods": {"on_each_member's_sign": {"agree": 3, "disagree": 0}, "on_each_pair's_order": {"agree": 2, "disagree": 0, "too_close_to_tell": 1}}, "RPBE against r²SCAN": {"on_each_member's_sign": {"agree": 3, "disagree": 0}, "on_each_pair's_order": {"agree": 2, "disagree": 0, "too_close_to_tell": 1}, "mean_difference": -0.01, "mean_absolute_difference_as_percent_of_the_mean_size": 3.5, "mean_absolute_difference_in_changes_between_members_as_percent_of_their_mean_size": 0.0}, "PBEsol against r²SCAN": {"on_each_member's_sign": {"agree": 3, "disagree": 0}, "on_each_pair's_order": {"agree": 2, "disagree": 0, "too_close_to_tell": 1}, "mean_difference": -0.00667, "mean_absolute_difference_as_percent_of_the_mean_size": 2.4, "mean_absolute_difference_in_changes_between_members_as_percent_of_their_mean_size": 1.5}}}]}